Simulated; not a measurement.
{"formula": "AgHg2AlS4", "space_group": "I-42m", "property": "point defect", "of": {"defect": "Li on Hg's site"}, "method": {"name": "HSE06 supercell at one k-point, with the atoms held where r²SCAN left them after a search in PBEsol, and corrected for its size", "program": "VASP 6.6.1, with our DFT code for the band gap and the permittivities, and pydefect 0.10.1 for the correction", "known_error": "Only two deep acceptors' levels were checked, which were 0.06 and 0.13 eV deeper than measured."}, "notes": ["Charges from +3 to −1 were calculated, in a supercell of 48 atoms whose images lie 10.8 Å apart. There, at one mean-value k-point, away from Γ, VASP relaxed 14 defect structures with PBEsol, and then, with r²SCAN, the best at each charge that the defect held. A relaxation stops, often at its first step in the second functional, once it is predicted to gain under 4 meV more in the first or 8 meV in the second, and that gain is counted. One that runs out of steps may have up to 50 meV left. The size correction (after Kumagai and Oba) uses a static permittivity of 12.3 to 17.8 by axis.", "This Li has no valence electron left to give once the defect's charge is −1, so at +1 the further holes are on the host's atoms. Only the nearest neighbours are listed, so longer bonds may be left out.", "The remaining notes are on the crystal's structure and ground state.", "r²SCAN puts Cu's and Ag's filled d levels too high, so such a compound's gap is typically 0.6 to 1.1 eV too narrow, and can close."], "caution": "Some of these results are doubtful; see the notes after them.", "values": {"host_band_gap_eV": 1.57, "stable_charges": null, "transition_levels": [{"charges": "+1/-1", "above_valence_band_eV": null, "below_conduction_band_eV": null}]}, "structure": {"cell": {"a": 5.837, "c": 11.056}, "sites": [["Ag", "2a", 0, 0, 0], ["Hg", "4d", 0, 0.5, 0.25], ["Al", "2b", 0, 0, 0.5], ["S", "8i", 0.2283, 0.2283, 0.3865]], "relaxed_in": "r²SCAN", "starting_structure": "a calculated one, made by putting other elements into a structure from the Materials Project or the Crystallography Open Database and relaxing it with the learned potential PET-OMat"}, "ground_state": {"method": "r²SCAN", "program": "our DFT code", "energy_above_hull_meV_per_atom": 22, "magnetic_order": "none"}, "notes_on_the_results": {"notes": ["VASP then ran HSE06 on four of the defect's structures and on the perfect cell, with the atoms held. Those are the states that were stable in r²SCAN or might become so, and the hybrid hasn't tested any other charge. The valence-band top is the perfect cell's highest level, moved by r²SCAN's step from its k-point to the true top, and the gap of 1.6 eV is HSE06's by our DFT code. These values leave out spin–orbit coupling, which narrows the ground state's gap by 0.03 eV.", "The study in r²SCAN has these doubts. At a charge of +1, but for the move of the valence-band top to HSE06's, holes are bound hardly more deeply than in the perfect crystal, if at all, and may lie on the host. So that charge isn't counted. Whether a charge more positive than −1 is stable isn't known, since that turns on an energy that this method can't give. The hybrid ran only on its structures, so a level beside a charge of +1 isn't settled here either.", "A carrier is widely spread in the hybrid. In so small a cell its exchange with itself and the size correction then make its level too deep, so that isn't settled.", "A charge of +2 isn't counted, since its last carriers are probably the band's own, which only so small a cell holds near the defect.", "As the Fermi level rises through the gap, the defect's charge seems to go from +2 to +1, then −1. (+2/+1) isn't settled, and came out 0.09 eV above the valence-band top and 1.48 eV below the conduction-band bottom. (+1/−1) isn't settled, and came out 0.28 eV above the valence-band top and 1.29 eV below the conduction-band bottom. It takes more than one electron at once (negative U), and there the charge 0 lies 0.22 eV higher by a hydrogen-like estimate.", "Counting from the valence-band top, the study from r²SCAN's energies, in the same gap, has (+1/−1) at 0.20 eV. Not all of that study's levels are settled.", "At a charge of −1, it has 4 S at 2.46 Å, where Hg had 4 S at 2.56 Å. At a charge of +1, it has 4 S at 2.39 to 2.57 Å, where Hg had 4 S at 2.56 Å, and 2 S atoms have moved 0.8 Å off their sites, and two S have formed a bond of 2.14 Å. At a charge of +2, with one unpaired electron and 52% of the atoms' spin on three S and three Ag, it has 4 S at 2.41 to 2.63 Å, where Hg had 4 S at 2.56 Å, and 2 S atoms have moved 0.8 Å off their sites, and two S have formed a bond of 2.11 Å.", "At a charge of +2 a carrier has a wide orbital, which in so small a cell gains up to 0.12 eV too much by exchange with itself, so it may be bound that much less.", "That near the valence-band top, and at so high a charge, (+2/+1) may not lie in the gap at all, given the error of the correction for the cell's size."]}, "run_times": {"this_property": ["Our DFT code, HSE06 single point with band energies (8 atoms, 75 k-points, bands at 2 k-points): 39 s on 16 vCPUs (AMD EPYC).", "Our DFT code, r²SCAN single point with band energies (8 atoms, 5×5×5 k-mesh, bands at 4 k-points): 10 s on 4 vCPUs (AMD EPYC).", "Our DFT code, r²SCAN DFPT Γ-point phonons, permittivity and Born charges with their ground state (8 atoms, 147 k-points, 8×8×8 k-mesh for the density and further k-points of its own for the field's response): 38 s on 16 vCPUs (AMD EPYC).", "Our DFT code, r²SCAN DFPT Γ-point phonons with their ground state (8 atoms, 432 k-points): 45 s on 16 vCPUs (AMD EPYC).", "pydefect, finite-size charge corrections, 19 runs: 2 to 5 s each on 4 vCPUs, summing to 50 s.", "Its runs, timed or not, include those on the perfect crystal, and the semilocal search for the defect's structures."]}}